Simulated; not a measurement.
{"title": "A matched pair for the selective deposition of Mo: MoO₂Cl₂, with SiMe₂(NMe₂)₂ as the inhibitor, on Mo(110) and on TiO₂", "precursor": "MoO₂Cl₂ [dichlorodioxomolybdenum]", "inhibitor": "SiMe₂(NMe₂)₂ [bis(dimethylamino)dimethylsilane]", "co-reactant": "H₂ [hydrogen]", "series": ["Selective deposition: MoO₂Cl₂ [dichlorodioxomolybdenum], after each inhibitor, on two surfaces. The first is bare Mo(110), and the second is amorphous TiO₂ with 4.1 OH per nm²", "Selective deposition: MoO₂Cl₂ [dichlorodioxomolybdenum], after SiMe₂(NMe₂)₂ [bis(dimethylamino)dimethylsilane], on two surfaces. The first is bare Mo(110), and the second is each member in turn"], "method": "Plane-wave PAW DFT, on periodic slabs. Learned potentials quenched any glass and proposed the poses and paths, and r²SCAN+rVV10 refined the lowest, so it gives the structures, bond lengths and charges. The other functionals' energies are single points on those structures, with hybrids only where the slab has a gap. A lower pose or path may exist, and only a few sorts of first reaction were searched. On a layer those were up to three sorts at what is left of the surface, and one attack on the inhibitor.", "known_errors": "Such calculations failed our test of whether they predict a measured selectivity. A kinetic rule, which we fixed beforehand, turned their energies into a call of growth on one surface, on the other, or with no selectivity. It was right for 22 of 50 published cases (44%), where always saying “no selectivity” is right for 25. Of the 25 selective cases it got 6 and had 3 backwards, and it called 9 of the other 25 selective. Where all the functionals agreed it was right for 19 of 38. On 24 further cases it got 11, as does that same guess. This tests the slabs, the energies and that rule together, and says nothing of any one energy's accuracy. The simpler comparisons of rates that are given here weren't tested themselves, and neither they nor the methods' agreement should be read as a forecast of whether or where a film grows. Each surface is one small, ideal patch, which is taken to stay as it is. A rate is that of the most reactive site that was found, however scarce, so a face with few such sites can seem as reactive as one with many. Steps, grain boundaries, dirt, later reactions, the precursor's decomposition in the gas and the growth of nuclei are left out, so a ratio of first steps' rates isn't a film's selectivity. This method's transition states missed our check against measurements: r²SCAN+rVV10 put 18 of 19, mostly of small molecules on silicon and metals, lower against the gas than experiments do, and was off by 0.38 eV on average (76% of their mean size, or 3.7 decades in a rate at 250 °C), and rev-vdW-DF2 by 0.30 eV (59%). A second check judged r²SCAN+rVV10's mean errors by pass marks that we fixed beforehand. Its measurements are mostly of small molecules, and its desorptions mostly of weakly bound ones, near 200 K. The 55 free-energy barriers to desorption from metals were 22% off, mostly too high, which passes, but is no better than guessing one value for all (rev-vdW-DF2 was 30% off, mostly too low, and misses). Without Au and Ag r²SCAN+rVV10's error is 32%, which would miss. The 31 on bare oxides and graphite were 18% off, which passes (rev-vdW-DF2 was 29% off, and misses). The 20 prefactors of desorption were 1.5 decades off, mostly too high, which only just passes, but is no better than guessing one value for all. The 16 free-energy barriers to a first reaction on metals were 26% off, mostly too low, which misses (rev-vdW-DF2 was 26% off, mostly too low, and misses). The 14 free-energy barriers to a layer's decomposition on metals were 51% off, mostly too high, which misses, and is no better than guessing one value for all (rev-vdW-DF2 was 50% off, and misses). The worst was four times too high, in a perfect layer that left its fragments no free site, and 3 more layers gave no value. The 10 chances that a precursor reacts at a collision were 4.2 decades off, too high in 8, which misses, and is no better than guessing one value for all (rev-vdW-DF2 was 4.0 decades off, too high in 8, and misses). About half of those references are our estimates from the dose that saturates a face, whereas the calculation is for its best site. The 12 chances that H₂ or CH₄ reacts at a collision with a metal were 1.6 decades off, too high in 12, which passes (rev-vdW-DF2 was 1.0 decades off, too high in 10, and passes). The 43 full layers' densities were 27% off, which misses. On metals the outcome was right for 42 of 43 molecules that react on heating, and 18 of 27 that leave whole, which misses. Another 5 of its slowest cases hadn't ended. No rate was checked for a precursor of Mo, Ru or Hf, on a native oxide, or for any precursor on a layer.", "definitions": "Energies are electronic ones, in eV, with no zero-point term. A binding energy, a top and a reaction energy count from the surface and the molecule apart, and are negative where they lie lower. A reaction's top is its highest saddle, or what stands in for one, and its products may lie higher still. Its barrier is that top above the whole molecule's bound state, as it's given. No barrier was searched between that state and the gas or a path's start, so the desorption barrier is taken as the binding's size. A reaction's values are those of the site where its path was followed, and its product may lie lower at another. A table of the fastest reaction's rates takes each method's own fastest at each temperature. But on a layer each reaction's way in from the gas was followed too, and gives the top where it's the harder step. A layer's loss counts from the intact layer, with any co-reactant apart. It's that of one of the better-held molecules, so a weaker one may go sooner, and the last ones later. A method that has no value for it is given r²SCAN+rVV10's in the fates. Those and the uptakes are a freshly dosed layer's, before any co-reactant. A star marks what is bound to the surface, and ·H a molecule or ligand that has taken up a hydrogen.", "rates": {"about": "Rates are by transition-state theory, from each named method's energies on r²SCAN+rVV10's structures, with a value for each temperature. The spread is the range of the methods' logarithms. rev-vdW-DF2 and optB88-vdW are close kin, so their agreement shows little. Gases are ideal, with their translation, rigid rotation, symmetry number and spin. Calculated vibrations are r²SCAN+rVV10's harmonic ones, of the whole molecule and of the surface's light atoms that it engages. A small imaginary one counts as real, and any under 50 cm⁻¹ is raised to that. Vibrations from the clean face are r²SCAN+rVV10's harmonic ones for the same sort of state without the inhibitor, so they leave out any entropy that crowding takes. Estimated vibrations come from a rule of ours, which turns a gas's rigid motions into soft vibrations and is fitted to calculated ones, so their prefactors are only typical ones. On 919 calculated states, most of them outside that fit, it misses the free energy's thermal part by 12% on average (about 13-fold in a rate at 280 °C), and by far more with bulky ligands, so it's shifted to match a like calculated state where there is one. Every site is taken to cover 0.2 nm², to match the calculated one, to ignore its neighbours and to trap each molecule that strikes it while it's empty. Desorption follows from that by detailed balance. “At once” marks a constant over kT/h, about 10¹³ s⁻¹, where this theory fails and no spread is given. A reaction's rate is how fast an unreacted site is converted for good, if that were its only reaction. A product can fall back until its by-product leaves, or until a further step uses it up, which is assumed to take a second. Only the time that a site spends unreacted is counted, so a rate can exceed that step's. A reaction with no barrier, whose product lies below the bound molecule, is taken straight from the gas, with no wait as that molecule, so its rate is an upper limit. A layer's group that leaves as a molecule counts as lost only once it's in the gas. An H atom that splits off an arriving molecule on a metal is assumed not to return. The rate includes the wait for a molecule, so it can't exceed the collisions, and methods that all reach that limit may still differ on the barrier. Tunnelling, other conformers and a weakly bound molecule's free gliding are left out, so the spread isn't the whole error. These are single steps on an ideal face, and not rates of growth.", "celsius": [250, 400, 550], "pressures_Pa": {"precursor": 10, "inhibitor": 100, "co-reactant": 100}}, "surfaces": {"Mo(110)": {"is": "bare Mo(110)", "work_function_eV": {"r²SCAN+rVV10": 4.74}}, "TiO₂": {"is": "amorphous TiO₂ with 4.1 OH per nm²", "note": "This is one patch of 1.5 nm² of one glass, whose sites differ from each other and from other patches'. It has a hollow about 5 Å deep. In r²SCAN+rVV10 its three water molecules gain 1.35, 1.05 and 0.44 eV in turn, so the last is too weakly bound to stay even in moist air, and the second would probably desorb in a hot, dry reactor.", "slab's_band_edges_from_the_vacuum_eV": {"r²SCAN+rVV10": {"highest_filled": -7.82, "lowest_empty": -4.6}, "HSE06-D3(BJ)": {"highest_filled": -8.55, "lowest_empty": -4.15}}}}, "precursor_on_the_clean_surfaces": {"Mo(110)": {"cell": "1.12 nm², 64 atoms before the gas, 3×3 k-points and 540 eV", "doubts": ["Some of these results are doubtful; see the notes after them."], "whole_molecule": {"held_by": "4 bonds between its Mo and the face's Mo, 4 bonds between its O and the face's Mo and 5 bonds between its Cl and the face's Mo", "shortest_distances_Å": {"its Mo to the face's Mo": 2.39, "its O to the face's Mo": 1.91, "its Cl to the face's Mo": 2.51}, "its_most_stretched_bond": "Mo–Cl, by 27%", "bader_charge_of_the_bound_molecule_e": -2.42, "binding_energy_eV": {"r²SCAN+rVV10": -5.06, "rev-vdW-DF2": -4.54, "optB88-vdW": -4.52, "spread": "0.54 eV (11%)"}, "vibrations": "calculated", "desorption": {"log10_prefactor_per_second_at_400_C": 17.6, "log10_rate_constant_per_second": {"r²SCAN+rVV10": [-30.1, -19.5, -12.7], "rev-vdW-DF2": [-25.1, -15.5, -9.5], "optB88-vdW": [-24.9, -15.4, -9.4], "spread": [5.2, 4.1, 3.3]}}}, "fastest_reaction_by_r²SCAN+rVV10_at_400_C": {"equation": "MoO₂Cl₂ → MoO₂Cl* + Cl*", "doubts": ["Some of these results are doubtful; see the notes after them."], "sort": "scission of its Mo–Cl bond", "bader_charge_of_the_gas's_atoms_at_its_end_e": -2.71, "reaction_energy_eV": {"r²SCAN+rVV10": -5.98, "rev-vdW-DF2": -5.35, "optB88-vdW": -5.3, "spread": "0.68 eV (11%)"}, "vibrations": "calculated", "notes_on_the_results": {"doubts": ["No barrier was found on the path to its product, so its rate is an upper limit.", "Its reaction energy is that of a lower form of the product, to which no way was calculated."]}}, "other_reactions": [{"equation": "MoO₂Cl₂ → MoOCl* + O* + Cl*, in which further bonds part too", "doubts": ["Some of these results are doubtful; see the notes after them."], "r²SCAN+rVV10": {"reaction_energy_eV": -6.15}, "notes_on_the_results": {"doubts": ["Another proposed path, which might be lower, came to nothing in DFT.", "One of its bonds parts where no saddle was located, so its saddle is that of another stage.", "Bonds other than its own changed too, and the energies include that."]}}], "notes_on_the_results": {"doubts": ["The bound molecule has a bond far longer than in the gas (Mo–Cl, by 27%), so it's only loosely called whole.", "The single point of the bound molecule has a force of 0.18 eV/Å, where the run that made its structure had 0.02. That run had no spin, and the single point has moments."]}}, "TiO₂": {"cell": "1.46 nm², 117 atoms before the gas, 1×1 k-points and 540 eV", "doubts": ["Some of these results are doubtful; see the notes after them."], "whole_molecule": {"held_by": "1 bond between its O and the face's Ti and 1 bond between its Mo and the face's O", "shortest_distances_Å": {"its O to the face's Ti": 2.08, "its Mo to the face's O": 2.14}, "its_most_stretched_bond": "Mo–Cl, by 5%", "bader_charge_of_the_bound_molecule_e": -0.06, "binding_energy_eV": {"r²SCAN+rVV10": -1.39, "rev-vdW-DF2": -1.07, "optB88-vdW": -1.27, "HSE06-D3(BJ)": -1.42, "ωB97M-V": -1.32, "spread": "0.35 eV (25%)"}, "vibrations": "calculated", "desorption": {"log10_prefactor_per_second_at_400_C": 18.2, "log10_rate_constant_per_second": {"r²SCAN+rVV10": [6.3, 9.0, 10.6], "rev-vdW-DF2": [9.3, 11.3, 12.6], "optB88-vdW": [7.5, 9.9, 11.4], "HSE06-D3(BJ)": [5.9, 8.7, 10.4], "ωB97M-V": [7.0, 9.5, 11.1], "spread": [3.4, 2.6, 2.2]}}}, "fastest_reaction_by_r²SCAN+rVV10_at_400_C": {"equation": "O–H* + MoO₂Cl₂ → O–MoO₂Cl* + HCl", "doubts": ["Some of these results are doubtful; see the notes after them."], "sort": "exchange of its Cl with the face's O–H", "lengths_at_its_top_Å": {"O–H, parting": 1.35, "H–Cl, forming": 1.45, "Mo–O, forming": 2.04}, "reaction_energy_with_the_by_product_in_the_gas_eV": {"r²SCAN+rVV10": -0.6, "rev-vdW-DF2": -0.46, "optB88-vdW": -0.55, "HSE06-D3(BJ)": -0.85, "ωB97M-V": -0.67, "spread": "0.39 eV (65%)"}, "desorption_barrier_of_the_by_product_eV": {"r²SCAN+rVV10": 0.47, "rev-vdW-DF2": 0.38, "optB88-vdW": 0.49, "HSE06-D3(BJ)": 0.45, "ωB97M-V": 0.45, "spread": "0.11 eV (23%)"}, "vibrations": "calculated", "log10_prefactor_per_second_at_400_C": 13.6, "notes_on_the_results": {"doubts": ["One of its bonds parts where no saddle was located, so its saddle is that of another stage."]}}, "other_reactions": [{"equation": "MoO₂Cl₂ → MoO₂Cl* + Cl*", "r²SCAN+rVV10": {"reaction_energy_eV": -1.14}, "notes_on_the_results": {"doubts": ["At 400 °C its product mostly falls back."]}}, {"equation": "O–H* + MoO₂Cl₂ → O–MoOCl₂(OH)*", "r²SCAN+rVV10": {"reaction_energy_eV": -1.22}, "notes_on_the_results": {"doubts": ["At 400 °C its product mostly falls back.", "A path with a saddle 0.38 eV lower was passed over, for its poorer product or its other stages."]}}], "notes_on_the_results": {"doubts": ["D3's coefficients for Mo switch near these structures, by a step of about 0.09 eV for each such atom, so HSE06-D3(BJ)'s values are less sure."]}}}, "inhibitor_on_the_clean_surfaces": {"Mo(110)": {"cell": "1.12 nm², 64 atoms before the gas, 3×3 k-points and 510 eV", "doubts": ["Some of these results are doubtful; see the notes after them."], "whole_molecule": {"held_by": "2 bonds between its N and the face's Mo, 2 bonds between its Si and the face's Mo and 2 bonds between its C and the face's Mo", "shortest_distances_Å": {"its N to the face's Mo": 2.25, "its Si to the face's Mo": 2.76, "its C to the face's Mo": 2.63}, "its_most_stretched_bond": "Si–N, by 16%", "bader_charge_of_the_bound_molecule_e": -0.75, "binding_energy_eV": {"r²SCAN+rVV10": -1.84, "rev-vdW-DF2": -1.55, "optB88-vdW": -1.46, "spread": "0.38 eV (21%)"}, "vibrations": "calculated", "desorption": {"log10_prefactor_per_second_at_400_C": 21.1, "log10_rate_constant_per_second": {"r²SCAN+rVV10": [3.5, 7.4, 9.9], "rev-vdW-DF2": [6.2, 9.6, 11.7], "optB88-vdW": [7.1, 10.3, 12.2], "spread": [3.6, 2.9, 2.3]}}}, "fastest_reaction_by_r²SCAN+rVV10_at_400_C": {"equation": "SiMe₂(NMe₂)₂ → C₆H₁₇N₂Si* + H*, by C–H scission", "doubts": ["Some of these results are doubtful; see the notes after them."], "sort": "scission of one of its C–H bonds", "lengths_at_its_top_Å": {"C–H, parting": 1.44}, "bader_charge_of_the_gas's_atoms_at_its_end_e": -1.15, "reaction_energy_eV": {"r²SCAN+rVV10": -2.79, "rev-vdW-DF2": -2.43, "optB88-vdW": -2.37, "spread": "0.42 eV (15%)"}, "vibrations": "calculated and estimated", "log10_prefactor_per_second_at_400_C": 13.3, "notes_on_the_results": {"doubts": ["Its reaction energy is that of a lower form of the product, to which no way was calculated."]}}, "other_reactions": [{"equation": "SiMe₂(NMe₂)₂ → SiMe₂(NMe₂)* + NMe₂*", "doubts": ["Some of these results are doubtful; see the notes after them."], "r²SCAN+rVV10": {"reaction_energy_eV": -2.49}, "notes_on_the_results": {"doubts": ["At 400 °C its product mostly falls back.", "On its path the molecule comes near its periodic image, so the values include that contact."]}}], "notes_on_the_results": {"doubts": ["The bound molecule comes within 3.0 Å of its periodic image, so its energy includes that contact."]}}, "TiO₂": {"cell": "1.46 nm², 117 atoms before the gas, 1×1 k-points and 540 eV", "whole_molecule": {"held_by": "2 bonds between its N and the face's Ti", "shortest_distances_Å": {"its N to the face's Ti": 2.36}, "its_most_stretched_bond": "Si–N, by 4%", "bader_charge_of_the_bound_molecule_e": 0.26, "binding_energy_eV": {"r²SCAN+rVV10": -1.38, "rev-vdW-DF2": -1.15, "optB88-vdW": -1.41, "HSE06-D3(BJ)": -1.32, "ωB97M-V": -1.38, "spread": "0.26 eV (19%)"}, "vibrations": "calculated", "desorption": {"log10_prefactor_per_second_at_400_C": 20.4, "log10_rate_constant_per_second": {"r²SCAN+rVV10": [8.9, 11.5, 13.1], "rev-vdW-DF2": [11.1, "at once", "at once"], "optB88-vdW": [8.6, 11.3, 12.9], "HSE06-D3(BJ)": [9.5, 12.0, "at once"], "ωB97M-V": [9.0, 11.5, 13.1], "spread": [2.5, null, null]}}}, "fastest_reaction_by_r²SCAN+rVV10_at_400_C": {"equation": "O–H* + SiMe₂(NMe₂)₂ → O–SiMe₂(NMe₂)* + HNMe₂", "doubts": ["Some of these results are doubtful; see the notes after them."], "sort": "exchange of its NMe₂ with the face's O–H", "lengths_at_its_top_Å": {"O–H, parting": 2.19, "H–N, forming": 1.02, "Si–O, forming": 3.04}, "reaction_energy_with_the_by_product_in_the_gas_eV": {"r²SCAN+rVV10": -1.45, "rev-vdW-DF2": -1.26, "optB88-vdW": -1.45, "HSE06-D3(BJ)": -1.53, "spread": "0.27 eV (19%)"}, "desorption_barrier_of_the_by_product_eV": {"r²SCAN+rVV10": 0.62, "rev-vdW-DF2": 0.56, "optB88-vdW": 0.76, "HSE06-D3(BJ)": 0.72, "spread": "0.20 eV (32%)"}, "vibrations": "calculated", "log10_prefactor_per_second_at_400_C": 11.3, "notes_on_the_results": {"doubts": ["Its saddle is very loose, or another motion's."]}}, "other_reactions": [{"equation": "SiMe₂(NMe₂)₂ → SiMe₂(NMe₂)* + NMe₂*", "doubts": ["Some of these results are doubtful; see the notes after them."], "r²SCAN+rVV10": {"reaction_energy_eV": -1.43}, "notes_on_the_results": {"doubts": ["At 400 °C its product mostly falls back.", "A path with a saddle 0.16 eV lower was passed over, for its poorer product or its other stages.", "Its reaction energy is that of a lower form of the product, to which no way was calculated."]}}]}}, "inhibitor_layers": {"Mo(110)": {"form": "a layer of SiC₆H₁₇N₂ from SiMe₂(NMe₂)₂, held by C–Mo and N–Mo bonds (SiMe₂(NMe₂)₂ → SiC₆H₁₇N₂* + ½ H₂)", "doubts": ["Some of these results are doubtful; see the notes after them."], "molecules_in_the_cell": 3, "molecules_per_nm2": 2.0, "height_Å": 5.6, "bonds_to_the_face": {"C–Mo": {"for_each_molecule": 2.3, "mean_Å": 2.39}, "N–Mo": {"for_each_molecule": 1.7, "mean_Å": 2.5}}, "share_of_the_face_hidden_from_above": 0.94, "widest_opening_from_above_Å": 1.3, "widest_opening_with_one_missing_Å": 5.2, "energy_of_adding_the_first_eV": {"r²SCAN+rVV10": -2.08, "rev-vdW-DF2": -1.85, "optB88-vdW": -1.8, "spread": "0.28 eV (13%)"}, "loss_by_heat": {"equation": "C₆H₁₇N₂Si* → CH₂* + C₅H₁₅N₂Si*", "doubts": ["Only the scission of one of each molecule's Si–C bonds was searched. Its other bonds may part far sooner.", "Some of these results are doubtful; see the notes after them."], "reaction_energy_eV": {"r²SCAN+rVV10": -0.36, "rev-vdW-DF2": -0.3, "optB88-vdW": -0.18, "spread": "0.18 eV (50%)"}, "vibrations": "calculated and estimated", "log10_rate_of_crossing_its_top_per_molecule_per_second": {"r²SCAN+rVV10": [10.7, 11.2, 11.5], "rev-vdW-DF2": [11.1, 11.5, 11.7], "optB88-vdW": [10.3, 10.9, 11.2], "spread": [0.8, 0.6, 0.5]}, "notes_on_the_results": {"doubts": ["By r²SCAN+rVV10 at 400 °C its product mostly falls back, so its rate of crossing is an upper limit on its decomposing by this path.", "In C₆H₁₇N₂Si* → CH₂* + C₅H₁₅N₂Si* nothing was followed to the gas. Its products lie where the path ended, which may be far above their lowest places. So the molecule may decompose nearly as fast as it crosses that top."]}}, "notes_on_the_results": {"doubts": ["The program warned of the cell with 4 molecules (density in vacuum)."]}}, "TiO₂": {"form": "a layer of SiC₄H₁₂N from SiMe₂(NMe₂)₂, held by Si–O and N–Ti bonds, in place of some of the face's H (SiMe₂(NMe₂)₂ + H* → SiC₄H₁₂N* + C₂H₇N)", "molecules_in_the_cell": 3, "molecules_per_nm2": 2.0, "height_Å": 3.3, "bonds_to_the_face": {"Si–O": {"for_each_molecule": 1.0, "mean_Å": 1.66}, "N–Ti": {"for_each_molecule": 0.3, "mean_Å": 2.46}}, "share_of_the_face_hidden_from_above": 0.75, "widest_opening_from_above_Å": 4.2, "widest_opening_with_one_missing_Å": 7.4, "face's_protons_left_in_the_cell": {"O–H": 3}, "energy_of_adding_the_first_eV": {"r²SCAN+rVV10": -1.43, "rev-vdW-DF2": -1.34, "optB88-vdW": -1.54, "HSE06-D3(BJ)": -1.59, "ωB97M-V": -1.41, "spread": "0.25 eV (17%)"}, "loss_by_heat": {"equation": "C₄H₁₂NOSi* + H* → C₄H₁₃NOSi", "doubts": ["Some of these results are doubtful; see the notes after them."], "reaction_energy_with_the_by_product_in_the_gas_eV": {"r²SCAN+rVV10": 1.57, "rev-vdW-DF2": 1.26, "optB88-vdW": 1.6, "HSE06-D3(BJ)": 1.62, "spread": "0.36 eV (23%)"}, "vibrations": "calculated", "log10_rate_per_molecule_per_second": {"r²SCAN+rVV10": [4.5, 6.2, 7.2], "rev-vdW-DF2": [4.9, 6.5, 7.5], "optB88-vdW": [4.5, 6.2, 7.3], "HSE06-D3(BJ)": [4.5, 6.2, 7.3], "spread": [0.4, 0.3, 0.3]}, "notes_on_the_results": {"doubts": ["A stretch of its way has no located saddle, and a higher one may lie there.", "The layer is crowded, in that its weakest molecule gains 0.3 eV less than a lone one in r²SCAN+rVV10. Any one molecule's loss can relieve that, so a fast loss may only thin the layer."]}}, "loss_by_H₂": {"equation": "C₄H₁₂NOSi* + H₂ → C₄H₁₃NOSi + H*", "doubts": ["Some of these results are doubtful; see the notes after them."], "reaction_energy_with_the_by_product_in_the_gas_eV": {"r²SCAN+rVV10": 2.57, "rev-vdW-DF2": 2.41, "optB88-vdW": 2.75, "HSE06-D3(BJ)": 2.53, "spread": "0.34 eV (13%)"}, "vibrations": "calculated", "log10_rate_per_molecule_per_second": {"r²SCAN+rVV10": [-14.6, -9.3, -6.5], "rev-vdW-DF2": [-13.2, -9.1, -6.7], "optB88-vdW": [-16.3, -10.5, -7.2], "HSE06-D3(BJ)": [-14.2, -9.1, -6.6], "spread": [3.1, 1.4, 0.7]}, "notes_on_the_results": {"doubts": ["The layer is crowded, in that its weakest molecule gains 0.3 eV less than a lone one in r²SCAN+rVV10. Any one molecule's loss can relieve that, so a fast loss may only thin the layer."]}}}}, "precursor_on_a_full_layer": {"Mo(110)": {"note": "These take the layer as given, though r²SCAN+rVV10 doesn't show it to stay at 250 or 400 or 550 °C.", "cell": "1.54 nm², with 166 atoms in the slab and its layer, 2×2 k-points and a cutoff of 540 eV", "doubts": ["Some of these results are doubtful; see the notes after them."], "not_searched": ["No further reaction was searched, since in the learned potential the precursor reacts freely with the face itself."], "whole_molecule": {"held_by": "the charge that it has traded with the surface, with no bond or hydrogen bond, going by distances", "shortest_distances_Å": {"its Mo to an inhibitor's H": 2.86}, "height_of_its_Mo_above_the_undisturbed_layer's_highest_heavy_atom_Å": 0.4, "bader_charge_of_the_bound_molecule_e": -0.83, "binding_energy_eV": {"r²SCAN+rVV10": -1.45, "rev-vdW-DF2": -1.16, "optB88-vdW": -1.39, "spread": "0.29 eV (20%)"}, "vibrations": "estimated", "desorption": {"log10_prefactor_per_second_at_400_C": 16.4, "log10_rate_constant_per_second": {"r²SCAN+rVV10": [3.8, 6.7, 8.4], "rev-vdW-DF2": [6.6, 8.8, 10.2], "optB88-vdW": [4.4, 7.1, 8.8], "spread": [2.8, 2.1, 1.8]}}}, "notes_on_the_results": {"doubts": ["The bound precursor is partly or wholly an ion, with no bond to the face or the layer. Such ions repel, so this binding holds only for about one to a cell, and doesn't show that they would fill the sites. No hybrid checked that transfer of charge, which semilocal functionals tend to overstate."]}}, "TiO₂": {"note": "These take the layer as given, though r²SCAN+rVV10 doesn't show it to stay at 250 or 400 or 550 °C.", "cell": "1.46 nm², with 168 atoms in the slab and its layer, 1×1 k-points and a cutoff of 540 eV", "not_searched": ["The clean face's reaction O–H* + MoO₂Cl₂ → O–MoOCl₂(OH)* wasn't searched here.", "The clean face's reaction MoO₂Cl₂ → MoO₂Cl* + Cl* wasn't searched here."], "whole_molecule": {"held_by": "bonding of its Mo to the face's O and bonding of its O to the face's Ti", "shortest_distances_Å": {"its O to the face's Ti": 2.19, "its Mo to the face's O": 2.19}, "height_of_its_Mo_above_the_undisturbed_layer's_highest_heavy_atom_Å": -2.5, "bader_charge_of_the_bound_molecule_e": -0.11, "binding_energy_eV": {"r²SCAN+rVV10": -1.2, "rev-vdW-DF2": -0.89, "optB88-vdW": -1.18, "HSE06-D3(BJ)": -1.27, "spread": "0.38 eV (32%)"}, "vibrations": "estimated", "desorption": {"log10_prefactor_per_second_at_400_C": 17.2, "log10_rate_constant_per_second": {"r²SCAN+rVV10": [5.6, 8.2, 9.8], "rev-vdW-DF2": [8.6, 10.5, 11.7], "optB88-vdW": [5.8, 8.4, 10.0], "HSE06-D3(BJ)": [4.9, 7.7, 9.4], "spread": [3.7, 2.8, 2.3]}}}, "fastest_reaction_by_r²SCAN+rVV10_at_400_C": {"equation": "O–H* + MoO₂Cl₂ → O–MoO₂Cl* + HCl", "doubts": ["Some of these results are doubtful; see the notes after them."], "sort": "exchange of its Cl with the face's O–H", "lengths_at_its_top_Å": {"O–H, parting": 1.35, "H–Cl, forming": 1.43, "Mo–O, forming": 1.88}, "reaction_energy_with_the_by_product_in_the_gas_eV": {"r²SCAN+rVV10": -0.11, "rev-vdW-DF2": 0.05, "optB88-vdW": -0.1, "HSE06-D3(BJ)": -0.25, "spread": "0.30 eV (273%)"}, "desorption_barrier_of_the_by_product_eV": {"r²SCAN+rVV10": 0.32, "rev-vdW-DF2": 0.28, "optB88-vdW": 0.36, "HSE06-D3(BJ)": 0.33, "spread": "0.08 eV (25%)"}, "vibrations": "calculated and from the clean face and estimated", "log10_prefactor_per_second_at_400_C": 13.2, "notes_on_the_results": {"doubts": ["Other bonds changed too, or an inhibitor was pushed up, and the energies include that."]}}, "other_reactions": [{"equation": "O–[C₄H₁₂NSi]* + MoO₂Cl₂ → O–MoOCl₂(O[C₄H₁₂NSi])*, where the inhibitor's group is in square brackets", "r²SCAN+rVV10": {"reaction_energy_eV": -1.08}, "notes_on_the_results": {"doubts": ["At 400 °C its product mostly falls back."]}}]}}, "precursor_on_a_layer_with_one_molecule_missing": {"Mo(110)": {"note": "These take the layer as given, though r²SCAN+rVV10 doesn't show it to stay at 250 or 400 or 550 °C.", "cell": "1.54 nm², with 140 atoms in the slab and its layer, 2×2 k-points and a cutoff of 540 eV", "not_searched": ["No further reaction was searched, since in the learned potential the precursor reacts freely with the face itself."], "whole_molecule": "No adsorbed state in which it stays whole is given.", "fastest_reaction_by_r²SCAN+rVV10_at_400_C": {"equation": "MoO₂Cl₂ → MoO₂Cl* + Cl*", "doubts": ["Some of these results are doubtful; see the notes after them."], "sort": "scission of its Mo–Cl bond", "reaction_energy_eV": {"r²SCAN+rVV10": -5.49, "rev-vdW-DF2": -4.95, "optB88-vdW": -5.02, "spread": "0.54 eV (10%)"}, "vibrations": "from the clean face", "notes_on_the_results": {"doubts": ["No barrier was found on the path to its product, so its rate is an upper limit.", "That nothing hinders its way from the gas is the learned potential's finding alone."]}}, "other_reactions": [{"equation": "MoO₂Cl₂ → its products* (Mo–Cl parted)", "doubts": ["Some of these results are doubtful; see the notes after them."], "r²SCAN+rVV10": {"reaction_energy_eV": -5.82}, "notes_on_the_results": {"doubts": ["No barrier was found.", "That nothing hinders its way from the gas is the learned potential's finding alone."]}}], "notes_on_the_results": {"doubts": ["No sound bound state of the whole precursor was found, but a pose reacted as DFT relaxed it."]}}, "TiO₂": {"note": "These take the layer as given, though r²SCAN+rVV10 doesn't show it to stay at 250 or 400 or 550 °C.", "cell": "1.46 nm², with 151 atoms in the slab and its layer, 1×1 k-points and a cutoff of 540 eV", "doubts": ["Some of these results are doubtful; see the notes after them."], "not_searched": ["The clean face's reaction O–H* + MoO₂Cl₂ → O–MoOCl₂(OH)* wasn't searched here.", "The clean face's reaction MoO₂Cl₂ → MoO₂Cl* + Cl* wasn't searched here."], "whole_molecule": {"held_by": "bonding of its Mo to the face's O, bonding of its Cl to the face's Ti and hydrogen bonding of its O to the face's H", "shortest_distances_Å": {"its O to the face's H": 1.89, "its Cl to the face's Ti": 2.57, "its Mo to the face's O": 2.02}, "height_of_its_Mo_above_the_undisturbed_layer's_highest_heavy_atom_Å": -0.9, "bader_charge_of_the_bound_molecule_e": -0.12, "binding_energy_eV": {"r²SCAN+rVV10": -1.07, "rev-vdW-DF2": -0.83, "optB88-vdW": -1.04, "HSE06-D3(BJ)": -1.2, "spread": "0.37 eV (35%)"}, "vibrations": "estimated", "desorption": {"log10_prefactor_per_second_at_400_C": 17.3, "log10_rate_constant_per_second": {"r²SCAN+rVV10": [7.2, 9.5, 10.9], "rev-vdW-DF2": [9.5, 11.2, 12.3], "optB88-vdW": [7.5, 9.7, 11.1], "HSE06-D3(BJ)": [5.9, 8.5, 10.1], "spread": [3.6, 2.7, 2.2]}}}, "fastest_reaction_by_r²SCAN+rVV10_at_400_C": {"equation": "O–H* + MoO₂Cl₂ → O–MoO₂Cl* + HCl", "sort": "exchange of its Cl with the face's O–H", "lengths_at_its_top_Å": {"O–H, parting": 1.2, "H–Cl, forming": 1.55, "Mo–O, forming": 1.97}, "reaction_energy_with_the_by_product_in_the_gas_eV": {"r²SCAN+rVV10": -0.37, "rev-vdW-DF2": -0.26, "optB88-vdW": -0.42, "HSE06-D3(BJ)": -0.57, "spread": "0.31 eV (84%)"}, "desorption_barrier_of_the_by_product_eV": {"r²SCAN+rVV10": 0.41, "rev-vdW-DF2": 0.36, "optB88-vdW": 0.41, "HSE06-D3(BJ)": 0.42, "spread": "0.06 eV (15%)"}, "vibrations": "calculated and from the clean face and estimated", "log10_prefactor_per_second_at_400_C": 13.2}, "other_reactions": [{"equation": "O–[C₄H₁₂NSi]* + MoO₂Cl₂ → O–MoOCl₂(O[C₄H₁₂NSi])*, where the inhibitor's group is in square brackets", "r²SCAN+rVV10": {"reaction_energy_eV": -1.26}, "notes_on_the_results": {"doubts": ["At 400 °C its product mostly falls back."]}}], "notes_on_the_results": {"doubts": ["D3's coefficients for Mo switch near these structures, by a step of about 0.11 eV for each such atom, so HSE06-D3(BJ)'s values are less sure."]}}}, "comparison": {"about": "These are calculated steps on ideal slabs, and no forecast of whether or where a film grows, even where the methods agree. A rule that we built on such steps called 22 of 50 published cases of selective deposition rightly (44%), where always saying “no selectivity” gets 25. What follows comes from the same states as the rates above. The precursor's uptake is how often an empty site gains it for at least a second. Where the bound molecule stays that long, every collision is assumed to count, less any that a calculated saddle before that state turns back. Otherwise it's the collisions times the chance of its likeliest reaction that leaves its central atom there. It has a range where a product can fall back or carry that atom off, or where the whole molecule, if it ignored its neighbours, would fill most sites but leaves within a second, as the further step that uses that state up takes a second or no time. Where r²SCAN+rVV10 has a by-product leave within that second, its calculated exit is the further step, and gives no range. By our own criterion the inhibitor stays where a lone molecule takes the layer's form within 100 s at 100 Pa, and then can't return to the gas within a second. A form that loses an H to a metal, or an acidic one to a bare metallic nitride's N or a metal's adsorbed O (whose hop to the metal is assumed), stays instead unless it's over 0.2 eV uphill in free energy, with that H adsorbed or gone as H₂ at 0.1 Pa, and always where we lack the H's energy. The layer is then taken to be complete, unless heat removes one of its molecules, or takes one over the top of a scission on a metal (other than a β hydrogen's), within a second, which may only thin it, and the precursor then has no rate. Nor has it where a form that wouldn't last crosses such a top, or loses one of two fragments other than H, sooner than it returns to the gas. Otherwise, where no form stays the surface is taken to be clean, though a few molecules may still break there, and where only another form does, whose layer wasn't calculated, the precursor has no rate. A layer is full by our own cut-off on what a further molecule gains, and a missing molecule's site is as it was before the inhibitor came. Further bonds, cross-links and reactions of a molecule's leftover ligands are left out, and only a few sorts of loss were searched. A form that has given off a by-product is assumed not to return, though on a hydroxylated oxide it might, by taking a neighbouring OH's proton.", "the_inhibitor's_fate": {"Mo(110)": {"note": "These leave out a possible way of decomposing, which wasn't searched.", "r²SCAN+rVV10": ["thins or decomposes", "thins or decomposes", "thins or decomposes"], "rev-vdW-DF2": ["thins or decomposes", "thins or decomposes", "thins or decomposes"], "optB88-vdW": ["thins or decomposes", "thins or decomposes", "thins or decomposes"]}, "TiO₂": {"r²SCAN+rVV10": ["thins or decomposes", "thins or decomposes", "thins or decomposes"], "rev-vdW-DF2": ["thins or decomposes", "thins or decomposes", "thins or decomposes"], "optB88-vdW": ["thins or decomposes", "thins or decomposes", "thins or decomposes"], "HSE06-D3(BJ)": ["thins or decomposes", "thins or decomposes", "thins or decomposes"]}}, "log10_of_the_precursor's_uptake_on_Mo(110)_over_that_on_TiO₂": {"without the inhibitor": {"r²SCAN+rVV10": [0.0, 0.0, 0.1], "rev-vdW-DF2": [0.0, 0.4, 1.1], "optB88-vdW": [0.0, 0.0, 0.3], "spread": [0.0, 0.4, 1.0]}}, "at_400_C": {"the inhibitor": "By r²SCAN+rVV10, on Mo(110) the inhibitor thins or decomposes, and on TiO₂ it thins or decomposes. On Mo(110) heat breaks up a better-held molecule of the layer in very roughly 10^-11 s (C₆H₁₇N₂Si* → CH₂* + C₅H₁₅N₂Si*, -0.4 eV), though its fragments may rejoin. What that leaves can differ from the calculated gap. On TiO₂ heat removes a better-held molecule of the layer in very roughly 10^-6 s (C₄H₁₂NOSi* + H* → C₄H₁₃NOSi, +1.6 eV). What that leaves can differ from the calculated gap.", "without the inhibitor": "By r²SCAN+rVV10, on Mo(110) the precursor binds by 5.1 eV and stays, and is assumed to be taken up at every collision, which is an upper limit, as any barrier on its way in is left out. On Mo(110) its bound state already has a bond far longer than in the gas, and so is partly reacted. On TiO₂ the precursor is taken up by reacting (O–H* + MoO₂Cl₂ → O–MoO₂Cl* + HCl), at about 10^4 s⁻¹. On TiO₂ part of that reaction's way has no calculated top, so the rate may be too high. Its calculated uptake is within tenfold on the two by all 3 methods. It's over 1 s⁻¹ on both by all 3 methods."}}, "run_times": {"about": "Measured hours of all the calculations that this pair draws on, most of which other records share. A card is a GPU.", "programs": ["dft", "dft", "PET-MAD-S 1.6.0", "simple-dftd3 1.7"], "r²SCAN+rVV10": {"core_hours": 1339.31, "card_hours": 1.32}, "rev-vdW-DF2": {"core_hours": 114.06}, "optB88-vdW": {"core_hours": 105.63}, "HSE06-D3(BJ)": {"core_hours": 0.39, "card_hours": 0.38}, "ωB97M-V": {"core_hours": 0.26, "card_hours": 0.36}, "searches, and other runs": {"core_hours": 683.71, "card_hours": 0.27}}}